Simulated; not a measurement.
{"formula": "Tl3HoSb2Se6", "space_group": "C2/m", "property": "relaxed structure and formation energy", "method": {"name": "r²SCAN+rVV10", "program": "our DFT code"}, "notes": ["A learned potential took the relaxation's first steps, and DFT finished it. No distortion of lower symmetry was looked for, except any that an order of spins or orbitals brings, so the crystal may be unstable against one.", "The values with spin–orbit coupling rest on a further run, with no atom moved. All the others leave it out. In our tests on six compounds, our DFT code and VASP differed by 0.01 eV per atom on average in the coupling's effect on the formation energy.", "The hull is built from a list of measured and predicted phases of these elements, in the same method. Most of those were relaxed by a learned potential and then loosely by DFT, which in a few left the potential's cell as it was.", "A label such as Tl1 counts that element's sites, in the structure's order.", "Our list of phases has no other structure of this formula, so none was compared.", "Ho is calculated as trivalent, with its 4f electrons held in the core, so their moment and levels are left out. Its PAW file is pslibrary's, regenerated with an added f projector that was set by agreement with VASP.", "Holding 4f in the core leaves false steps in formation energy from one lanthanide to the next. The energy above the hull mostly cancels these steps. A frozen 4f shell overstates the lanthanides' contraction. In our r²SCAN tests against measured cells, insulators' volumes were typically 2% too large with Pr or Nd and 1 to 2% too small with Dy to Tm, against 0.5% too large with Y, La or Lu.", "Without spin–orbit coupling, a narrow gap in r²SCAN+rVV10 of a compound of Sb, Te, Hg or Tl can be too wide as well as too narrow.", "With spin–orbit coupling a gap in r²SCAN+rVV10 is usually too narrow, so it needn't be nearer the real one than the gap without.", "Its values with spin–orbit coupling are our DFT code's without it, plus the changes that VASP finds in r²SCAN, since our DFT code can't add it with our PAW files that hold 4f electrons in the core."], "values": {"formation_energy_eV_per_atom": -0.79, "energy_above_hull_meV_per_atom": 5, "band_gap_eV": 0.83, "gap_is_direct": false, "least_direct_gap_eV": 1.02, "density_g_per_cm3": 7.32, "volume_Å3_per_atom": 28.26, "magnetic_order_without_4f_moments": "none", "formation_energy_with_spin_orbit_eV_per_atom": -0.758, "band_gap_with_spin_orbit_eV": 0.67, "least_direct_gap_with_spin_orbit_eV": 0.87, "dimensions_of_bonding": 3, "is_polar": false, "nearest_neighbours_Å": {"Ho–Se": 2.85, "Sb–Se": 2.87, "Tl–Se": 3.25}, "neighbours": {"Tl1": "6 Se (4 at 3.25 and 2 at 3.28 Å) [TlSe₆ octahedron, angles 79 to 101°]", "Tl2": "6 Se (4 at 3.25 and 2 at 3.28 Å) [TlSe₆ octahedron, angles 79 to 101°]", "Ho": "6 Se (2 at 2.85 and 4 at 2.86 Å) [HoSe₆ octahedron]", "Sb": "6 Se (2 at 2.87 and 4 at 2.88 Å) [SbSe₆ octahedron, angles 87 to 93°]", "Se1": "1 Ho at 2.85 Å, 2 Sb at 2.87 Å and 3 Tl (2 at 3.25 and 1 at 3.28 Å)", "Se2": "1 Ho at 2.86 Å, 2 Sb at 2.88 Å and 3 Tl (2 at 3.25 and 1 at 3.28 Å)"}, "lowest_mixture_of_other_formulas": [{"formula": "TlSbSe2", "space_group": "P2_1/m", "share_of_atoms": 0.667, "formation_energy_eV_per_atom": -0.389, "structure_is_from": "the Materials Project"}, {"formula": "TlHoSe2", "space_group": "R-3m", "share_of_atoms": 0.333, "formation_energy_eV_per_atom": -1.606, "structure_is_from": "the Materials Project"}], "energy_above_that_mixture_meV_per_atom": 5}, "structure": {"cell": {"a": 7.19, "b": 12.454, "c": 7.944, "beta": 107.54}, "sites": [["Tl", "2a", 0, 0, 0], ["Tl", "4g", 0, 0.3343, 0], ["Ho", "2d", 0, 0.5, 0.5], ["Sb", "4h", 0, 0.1666, 0.5], ["Se", "4i", 0.2384, 0, 0.7075], ["Se", "8j", 0.2351, 0.3348, 0.7093]], "relaxed_in": "r²SCAN+rVV10", "before_relaxation": {"source": "a calculated one from the Alexandria database", "space_group": "C2/m", "cell": {"a": 7.299, "b": 12.643, "c": 8.033, "beta": 107.62}, "sites": [["Tl", "2a", 0, 0, 0], ["Tl", "4g", 0, 0.334, 0], ["Ho", "2d", 0, 0.5, 0.5], ["Sb", "4h", 0, 0.1664, 0.5], ["Se", "4i", 0.2377, 0, 0.7055], ["Se", "8j", 0.2343, 0.3347, 0.707]]}}, "notes_on_the_results": {"notes": ["Through its 6 Se, each Tl shares edges with 6 Tl, 2 Ho and 4 Sb, and corners with 2 Ho and 4 Sb. Through its 6 Se, Ho shares edges with 6 Tl and 6 Sb, and corners with 6 Tl. Through its 6 Se, Sb shares edges with 6 Tl, 3 Ho and 3 Sb, and corners with 6 Tl.", "The formation energy is relative to hcp Tl, hcp Ho (taken without spin, though weak 5d moments would lower that metal by about 20 meV per atom in r²SCAN with 4f frozen), rhombohedral Sb and trigonal Se.", "No moments survive from a start with parallel spins.", "The band gap is indirect, from the zone-boundary point k = (0, 0, 0.5) to the zone-boundary point k = (0, 1, 0). The least direct gap lies at the zone-boundary point k = (0, 1, 0). Here k is in the reciprocal axes of the conventional cell.", "In VASP's r²SCAN, the gap with spin–orbit coupling is 0.72 eV, against 0.88 eV without it. Its band edges weren't searched for again with spin–orbit coupling, so its gap with that may be too wide."], "on_the_method": {"known_error": "On compounds with a large volume per atom in our tests, it missed measured formation enthalpies by 0.06 eV per atom and volumes by 1.7% on average. Its competing phases and elements may have used any of our builds. Put on one zero, their energies agreed within 0.13 meV per atom in nine of ten, but about one magnetic run in fifty ended in another state."}}, "run_times": {"relaxation_and_ground_state": ["The learned potential PET-OMat, first guess at the structure, which DFT may not use (12 atoms): 10 s on 4 vCPUs (Intel Xeon).", "Our DFT code, r²SCAN+rVV10 single point (12 atoms, 30 k-points, spin-polarised): 25 s on 4 vCPUs (Intel Xeon).", "Our DFT code, r²SCAN+rVV10 relaxation, 2 runs (12 atoms): 9 s (30 k-points, 6 steps) and 14 s (108 k-points, 5 steps) on 16 vCPUs (Intel Xeon).", "Our DFT code, r²SCAN+rVV10 single point with band energies, 2 runs (12 atoms, 30 k-points): 15 s (bands at 69 k-points) and 15 s (bands at 41 k-points) on 16 vCPUs (Intel Xeon)."]}}